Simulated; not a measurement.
{"formula": "C10H8F3LiN4O", "space_group": "P-1", "property": "orbital make-up of the electronic states", "method": {"name": "r²SCAN+rVV10, with Löwdin's projections of the states", "program": "our DFT code", "known_error": "In our tests on 61 crystals, our DFT code and VASP agreed within 0.05 eV on a centre and 1 point on a share nine times in ten, but another choice of orbitals often changes a share by 10 to 60% of itself, and typically moves a centre by 0.1 eV, or by 0.3 for an early metal's d and 0.7 for a metal's p."}, "notes": ["Our DFT code projects the states on free atoms' orbitals, made orthogonal by Löwdin's method, and our own script averages over energy, so counts and shares are approximate.", "A shell's centre is the mean energy of the middle 80% of its filled states, over all its element's atoms, and its marks are the means around their 10% and 90% points. Its count includes its share of the bonds, so a formally empty shell has one too.", "What a shell has below the lowest energy that is counted, as in the 2s bands of N, O and F, is left out, so its count can be short.", "Energies are from the valence-band top, and states are counted down to −12 eV. A shell may have gaps between its marks, so its centre is a mean and needn't be a level. Weight in a distant band can pull a mark far out, and the centre too.", "The shares of the highest filled and the lowest empty state are means over any states that are degenerate with them. Those within 0.3 eV can differ, since a flatter band nearby can outweigh that state.", "The rest of the states lies in shells that aren't named, such as most elements' outer s, or in no orbital, as between the atoms. Most metals' empty p shells aren't projected on, so their neighbours' counts and shares take in part of that weight.", "The remaining notes are on the crystal's structure and ground state.", "The gap in r²SCAN+rVV10 is typically 20 to 30% too narrow, by our tests."], "values": {"filled_shells": {"C 2p": {"electrons_per_atom": 2.5, "centre_eV": -4.69, "lower_mark_eV": -9.5, "upper_mark_eV": -1.3}, "O 2p": {"electrons_per_atom": 4.4, "centre_eV": -3.16, "lower_mark_eV": -7.3, "upper_mark_eV": -0.1}, "N 2p": {"electrons_per_atom": 3.6, "centre_eV": -3.3, "lower_mark_eV": -6.9, "upper_mark_eV": -1.0}, "H 1s": {"electrons_per_atom": 0.7, "centre_eV": -4.31, "lower_mark_eV": -9.0, "upper_mark_eV": -1.2}, "F 2p": {"electrons_per_atom": 5.1, "centre_eV": -5.77, "lower_mark_eV": -9.4, "upper_mark_eV": -3.9}}, "shares_within_0.3_eV_of_the_valence_band_top_percent": {"C 2p": 41, "O 2p": 31, "N 2p": 16, "H 1s": 8, "F 2p": 1, "the rest": 2}, "shares_within_0.3_eV_of_the_conduction_band_bottom_percent": {"N 2p": 50, "C 2p": 46, "the rest": 3}, "shares_of_the_highest_filled_state_percent": {"C 2p": 44, "O 2p": 26, "N 2p": 18, "H 1s": 7, "F 2p": 2, "the rest": 2}, "shares_of_the_lowest_empty_state_percent": {"N 2p": 50, "C 2p": 46, "the rest": 4}}, "structure": {"cell": {"a": 7.833, "b": 8.557, "c": 8.535, "alpha": 73.66, "beta": 86.89, "gamma": 88.79}, "sites": [["Li", "2i", 0.2482, 0.2399, 0.3362], ["C", "2i", 0.0678, 0.2692, 0.8758], ["C", "2i", 0.1114, 0.8282, 0.4721], ["C", "2i", 0.1565, 0.1736, 0.0284], ["C", "2i", 0.1489, 0.4403, 0.8331], ["C", "2i", 0.2747, 0.861, 0.3947], ["C", "2i", 0.2663, 0.4304, 0.9735], ["C", "2i", 0.3585, 0.587, 0.3575], ["C", "2i", 0.3878, 0.7514, 0.3459], ["C", "2i", 0.3772, 0.8835, 0.7919], ["C", "2i", 0.5011, 0.9818, 0.2853], ["O", "2i", 0.206, 0.2945, 0.1049], ["N", "2i", 0.0227, 0.2018, 0.4644], ["N", "2i", 0.3295, 0.4531, 0.3652], ["N", "2i", 0.3499, 0.0095, 0.355], ["N", "2i", 0.4674, 0.1692, 0.7235], ["H", "2i", 0.0699, 0.7245, 0.0981], ["H", "2i", 0.075, 0.0862, 0.1168], ["H", "2i", 0.0514, 0.5346, 0.8262], ["H", "2i", 0.0898, 0.2126, 0.7771], ["H", "2i", 0.222, 0.4683, 0.7163], ["H", "2i", 0.2715, 0.1125, -0.004], ["H", "2i", 0.2612, 0.5369, 0.0197], ["H", "2i", 0.3992, 0.4074, 0.9389], ["F", "2i", 0.2143, 0.9265, 0.7599], ["F", "2i", 0.3841, 0.8364, 0.9568], ["F", "2i", 0.4133, 0.7507, 0.7412]], "relaxed_in": "r²SCAN+rVV10", "starting_structure": "a measured one from the Crystallography Open Database"}, "ground_state": {"method": "r²SCAN+rVV10", "program": "our DFT code", "energy_above_hull_meV_per_atom": 360, "magnetic_order": "none"}, "run_times": {"this_property": ["Our DFT code, r²SCAN+rVV10 single point with density of states (54 atoms, 36 k-points, 7×7×7 k-mesh for the density of states): 2.4 min on 16 vCPUs (AMD EPYC)."]}}